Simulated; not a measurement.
{"formula": "LiCaNp2O8", "space_group": "Cm", "property": "Bader charges", "method": {"name": "r²SCAN+U (U = 1 eV on Np), with Bader's analysis of the density", "program": "our DFT code", "known_error": "In our tests on over 100 crystals, our DFT code's and VASP's mean charges of an element differed by 0.01 e in the median, and by about 0.3 e at most, in perchlorates, where our DFT code's match a calculation with all the electrons."}, "notes": ["Sites are numbered by element in the order of the structure's list, and are given only where an element's atoms differ by 0.05 e or more.", "A Bader charge is not an oxidation state: in a salt it's usually smaller, and in an alloy it also counts how the atoms share the space.", "Our own script averages the atoms' charges, and gives any maximum of the density on a bond between two like atoms of a non-metal or metalloid to those atoms.", "The values leave out spin–orbit coupling.", "The remaining notes are on the crystal's structure and ground state.", "The ground state's moments on neptunium are the spins alone, without the orbital moments that spin–orbit coupling brings. The real moments on neptunium, and their order, may be quite different, or they may vanish.", "With spin–orbit coupling a gap in r²SCAN+U is usually too narrow, so it needn't be nearer the real one than the gap without.", "r²SCAN+U can choose the wrong magnetic order, or give one to a crystal that really has none.", "With a U, an order of the f orbitals can distort a crystal far more than it really does."], "caution": "The crystal's structure or ground state is in some doubt; see the notes after the results.", "values": {"mean_charges_e": {"Li": 0.93, "Ca": 1.64, "Np": 2.9, "O": -1.04}, "charges_of_unlike_sites_e": {"Np1": 2.96, "Np2": 2.84, "O1": -1.0, "O2": -1.13, "O3": -1.11, "O4": -1.06, "O5": -0.98, "O6": -1.05}, "mean_basin_volumes_Å3": {"Li": 3.6, "Ca": 11.6, "Np": 14.2, "O": 15.1}}, "structure": {"cell": {"a": 7.085, "b": 6.678, "c": 6.958, "beta": 91.16}, "sites": [["Li", "2a", 0, 0, 0], ["Ca", "2a", 0.0176, 0, 0.5036], ["Np", "2a", 0.5153, 0, 0.2478], ["Np", "2a", 0.5172, 0, 0.7576], ["O", "2a", 0.3372, 0, 0.0188], ["O", "2a", 0.3386, 0, 0.5025], ["O", "2a", 0.6942, 0, 0.4871], ["O", "2a", 0.6967, 0, 0.0042], ["O", "4b", 0.0154, 0.2214, 0.2442], ["O", "4b", 0.0159, 0.2203, 0.7619]], "relaxed_in": "r²SCAN+U (U = 1 eV on Np)", "starting_structure": "a calculated one from the Alexandria database"}, "ground_state": {"method": "r²SCAN+U", "program": "our DFT code", "energy_above_hull_meV_per_atom": 67, "magnetic_order": "ferromagnetic", "kind_of_order_is_decided_in_this_method": false}, "notes_on_the_results": {"notes": ["The remaining notes are on the crystal's structure and ground state.", "The crystal's relaxation began in space group C2/m with 12 atoms in the primitive cell, and didn't keep that symmetry.", "The magnetic order is undecided, since the lowest states are too close to rank with confidence."]}, "run_times": {"this_property": ["Our DFT code, r²SCAN+U single point with Bader charges (12 atoms, 256 k-points, spin-polarised): 75 s on 16 vCPUs (Intel Xeon)."]}}